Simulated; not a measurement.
{"formula": "Y2Ag3BiSe6", "space_group": "C2/m", "property": "spin–orbit splittings at the band edges", "method": {"name": "r²SCAN with spin–orbit coupling", "program": "dft", "known_error": "In our tests on 11 semiconductors with no atom heavier than tellurium, r²SCAN's split-off energies were typically 5% under the measured ones (in Carrier and Wei, arXiv:cond-mat/0403409), while its gaps are usually too narrow, and its spin splittings have had only one test against measurement (Sakano et al., arXiv:1205.3005)."}, "notes": ["The bands, and so the gap, were made self-consistent with spin–orbit coupling, with no atom moved.", "The crystal has an inversion, which with time reversal keeps every level twofold, so no band's spins are split.", "Coordinates of k are in the reciprocal axes of the conventional cell.", "The remaining notes are on the crystal's structure and ground state.", "r²SCAN puts Cu's and Ag's filled d levels too high, so such a compound's gap is typically 0.6 to 1.1 eV too narrow, and can close.", "With spin–orbit coupling a gap in r²SCAN is usually too narrow, so it needn't be nearer the real one than the gap without."], "values": {"r²SCAN_gap_without_the_coupling_eV": 1.27, "r²SCAN_gap_with_the_coupling_eV": 0.97, "valence_top_at": "near k = (0.92, 0.19, −0.5)", "conduction_bottom_at": "zone-boundary point k = (1, 0, −0.5)", "valence_spin_splitting_meV": 0, "valence_spin_splitting_coefficient_α_eV_Å": 0, "conduction_spin_splitting_meV": 0, "conduction_spin_splitting_coefficient_α_eV_Å": 0}, "structure": {"cell": {"a": 17.688, "b": 4.158, "c": 8.105, "beta": 100.75}, "sites": [["Ag", "2a", 0, 0, 0], ["Ag", "4i", 0.3316, 0, 0.6774], ["Y", "4i", 0.3326, 0, 0.1706], ["Bi", "2c", 0, 0, 0.5], ["Se", "4i", 0.1675, 0, 0.0758], ["Se", "4i", 0.1684, 0, 0.5835], ["Se", "4i", 0.4995, 0, 0.2427]], "relaxed_in": "r²SCAN", "starting_structure": "a calculated one from the Alexandria database"}, "ground_state": {"method": "r²SCAN", "program": "dft", "energy_above_hull_meV_per_atom": 30, "magnetic_order": "none"}, "notes_on_the_results": {"notes": ["Without the coupling, neither edge is a threefold level that lies clear of the other bands, so no split-off energy is given."]}, "run_times": {"this_property": ["r²SCAN+SOC single point with band energies (12 atoms, 36 k-points, with a search for the band edges over many further k-points): 16 s on 16 vCPUs (AMD EPYC)."]}}